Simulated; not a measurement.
{"formula": "MgTiZn4", "space_group": "Pmmm", "property": "plasma frequency and Fermi velocity", "method": {"name": "r²SCAN", "program": "The DFT code and BoltzTraP2 26.3.1", "known_error": "In our tests on 28 metals, its plasma frequencies missed the measured ones by 13% in the median and were mostly too high, most of all in the magnets Fe and FeSn, at 1.7 and 2.6 times the measured."}, "notes": ["BoltzTraP2 interpolated the bands from 495 irreducible k-points. The sums over the Fermi surface are at 300 K, without spin–orbit coupling. The plasma frequency is Drude's, unscreened. All electrons are taken to have one mean free path λ, which isn't calculated. Correlations that make electrons heavier are left out.", "These are the figures of the magnetic order that is given, and can change much with that order.", "The remaining notes are on the crystal's structure and ground state.", "r²SCAN can give a metal moments that are too large, or that the real one lacks, and can choose the wrong order."], "structure": {"cell": {"a": 2.908, "b": 4.291, "c": 7.486}, "sites": [["Mg", "1a", 0, 0, 0], ["Ti", "1g", 0, 0.5, 0.5], ["Zn", "2s", 0.5, 0, 0.3377], ["Zn", "2t", 0.5, 0.5, 0.1699]], "relaxed_in": "r²SCAN", "starting_structure": "a calculated one from the Alexandria database"}, "values": {"plasma_frequency_eV": 3.71, "rms_fermi_velocity_1e5_m_per_s": 5.29, "resistivity_times_mean_free_path_1e-16_ohm_m2": 20.0, "lowest_plasma_frequency_eV": 2.96, "highest_plasma_frequency_eV": 4.4, "resistivity_times_mean_free_path_along_best_axis_1e-16_ohm_m2": 15.1, "resistivity_times_mean_free_path_along_worst_axis_1e-16_ohm_m2": 27.8}, "ground_state": {"method": "r²SCAN", "program": "dft", "energy_above_hull_meV_per_atom": 50, "magnetic_order": "antiferromagnetic"}, "notes_on_the_results": {"notes": ["The plasma frequency is 4.40 eV along a, 3.62 along c and 2.96 along b, with a root mean square of 3.71. On their own k-mesh, these sums have 0.29 states per eV and atom at the Fermi level.", "The resistivity times λ is 15.1 × 10⁻¹⁶ Ω m² along a, 20.8 along c and 27.8 along b, with a harmonic mean of 20.0."]}, "run_times": {"this_property": ["r²SCAN single point with band energies, 5 runs (12 atoms, 480 k-points, spin-polarised): from 24 s (bands at 212 k-points) to 40 s (bands at 320 k-points) on 16 vCPUs (AMD EPYC), summing to 2.7 min.", "BoltzTraP2, band interpolation and Boltzmann transport, 3 runs (12 atoms, 14 bands): from 5 s (84 irreducible k-points) to 7 s (495 irreducible k-points) on 4 vCPUs (AMD EPYC), summing to 18 s.", "Together these used 44 vCPU-minutes."]}}